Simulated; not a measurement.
{"formula": "LiSr2(CN2)I3", "space_group": "Fd-3m", "property": "lattice thermal conductivity", "of": {"temperature_K": 600}, "method": {"name": "the phonons' Boltzmann equation with three-phonon, four-phonon and isotope scattering, and wave-like tunnelling between branches, on forces from r²SCAN", "program": "The DFT code, phono3py 4.13 and FourPhonon 1.3, with our own scripts for the force constants", "known_error": "In our tests near 300 K, some in PBEsol, crystals that were too anharmonic for this method or had imaginary modes came out at 0.3 to 4 times the measured value."}, "notes": ["Wavevectors q are in the reciprocal axes of the conventional cell.", "The values leave out spin–orbit coupling.", "The remaining notes are on the crystal's structure and ground state.", "The gap in r²SCAN is typically 20 to 30% too narrow, by our tests.", "With spin–orbit coupling a gap in r²SCAN is usually too narrow, so it needn't be nearer the real one than the gap without."], "caution": "Some of these results are doubtful; see the notes after them.", "values": {"conductivity_W_per_m_K": null}, "structure": {"origin_choice": 2, "cell": {"a": 15.328}, "sites": [["Li", "16c", 0, 0, 0], ["Sr", "32e", 0.283, 0.283, 0.283], ["C", "16d", 0.5, 0.5, 0.5], ["N", "32e", 0.4536, 0.4536, 0.4536], ["I", "48f", 0.3235, 0.125, 0.125]], "relaxed_in": "r²SCAN", "starting_structure": "a measured one from the Crystallography Open Database"}, "ground_state": {"method": "r²SCAN", "program": "dft", "energy_above_hull_meV_per_atom": 0, "magnetic_order": "none"}, "notes_on_the_results": {"notes": ["The conductivity isn't settled, since at 600 K the calculated widths of its phonons are on average 16.8% of their frequencies, counting none as over 100%, and we trust this perturbation theory only up to 8%. Without four-phonon scattering, whose calculated rates are unsure once they are so high, the mean width would be 9.8%. The fitted force constants give no imaginary phonon.", "The solution itself came to 0.49 W/(m K), as a mean over directions. That and the figures below may be far off, and count as no values. In our tests, crystals that were too anharmonic mostly came out at 0.4 to 0.9 times their measured conductivities, but CuI at 4 times. The force constants were fitted to the forces in 26 randomly displaced supercells, with Born charges found by perturbation theory with r²SCAN.", "The heat capacity is 1.53 MJ/(m³ K). In displacements as large as classical thermal motion's, the cubic forces are 25% of the harmonic ones. The strongest bonds set that figure, which says little of a loosely held atom. Over all the modes, most of which carry little heat, the phonons' widths are on average 16.8% of their frequencies, and would be 9.8% without four-phonon scattering. Four-phonon collisions make 21% of the scattering of those that carry the heat.", "Half of the heat is carried by phonons below 30 cm⁻¹, and nine tenths below 81, in a spectrum that reaches 2086 and whose widest gap runs from 1300 to 2024. Half is carried by free paths of over 4.8 nm, in modes that hold 0.66% of the heat capacity. Half is carried by phonons that are faster than 1.7 km/s, and half by those that live longer than 2.4 ps. These medians follow whichever modes still carry the heat, so more scattering can raise them.", "By frequency, in steps of 20 cm⁻¹ from zero, the shares of the heat are 20, 44, 18, 9, 5 and 1%, with 4% above 120. By branch, counted from the lowest at each wavevector, the first 6 carry 21, 22, 25, 2, 1 and 0%, and the other 102 together 29%.", "These are the 8 modes with the largest shares of the heat on this mesh of 125 wavevectors, each with its number of equivalent wavevectors, its frequency, speed and lifetime, and their joint share: branch 3 at q = (1/5, 1/5, 1/5), ×8, 26 cm⁻¹, 3.2 km/s, 3.6 ps, 10.0%; branch 3 at q = (2/5, 0, 0), ×6, 32 cm⁻¹, 3.4 km/s, 4.5 ps, 9.3%; branch 2 at q = (1/5, 1/5, 1/5), ×8, 15 cm⁻¹, 2.0 km/s, 7.1 ps, 7.3%; branch 1 at q = (1/5, 1/5, 1/5), ×8, 15 cm⁻¹, 2.0 km/s, 7.1 ps, 7.3%; branch 3 at q = (2/5, 2/5, 0), ×12, 41 cm⁻¹, 2.7 km/s, 2.0 ps, 4.6%; branch 2 at q = (3/5, 1/5, 1/5), ×24, 27 cm⁻¹, 1.8 km/s, 2.4 ps, 4.3%; branch 2 at q = (2/5, 2/5, 0), ×12, 26 cm⁻¹, 1.9 km/s, 3.3 ps, 3.8%; branch 1 at q = (3/5, 1/5, 1/5), ×24, 25 cm⁻¹, 1.6 km/s, 2.3 ps, 3.4%. The modes nearest Γ also stand for the longer waves that the mesh misses, so their shares, and those of the lowest frequencies, depend on the mesh. The four-phonon rates are sampled at random, so the lifetime and share of a mode that is scattered mostly that way can be far off.", "It would be the same with one isotope of each element, and the same by relaxation times. Tunnelling between modes gives 59% of it, or 0.29 W/(m K), which is left out of the shares of the heat above. Our own correction for the longest sound waves, which phono3py's mesh samples poorly, gives 8% of the conductivity. In grains of 100 nm, whose walls scatter every phonon, it is 0.48 W/(m K), or 98% as much. That includes 0.29 W/(m K) of tunnelling, which was calculated again with the walls' scattering added to the modes' widths. Of the heat in those grains, tunnelling aside, half is carried below 31 cm⁻¹ and nine tenths below 83, and the lowest three branches carry 66%. Tunnelling isn't calculated again for the mean value with one isotope of each element, but is held at 0.29 W/(m K). No value is given without four-phonon scattering, since it came out over three times as high or unphysical, as can happen where a mode has almost no three-phonon decay on the mesh.", "By the fitted force constants, the lowest optical mode at Γ is 45 cm⁻¹, with 79% of its kinetic energy on I and 20% on Sr; and the lowest mode of the waves that double the cell, at X, is 32 cm⁻¹, moving the atoms mostly across the wavevector, with 71% of its kinetic energy on I and 24% on Sr. Under 40 cm⁻¹ the fit can be off by tens of cm⁻¹, and can hide a weak instability. A mode can be low because its atoms are heavy, so these shares needn't show which atom is held most loosely.", "At 600 K its phonons are strongly damped. Heat then also shifts their frequencies, which is left out, and can change the value by a third or more.", "A separate calculation of its harmonic spectrum, by frozen waves, found no imaginary mode at its own wavevectors.", "The remaining notes are on the crystal's structure and ground state.", "The ground state's band edges weren't searched for again with spin–orbit coupling, so its gap with that may be too wide."]}, "run_times": {"this_property": ["Drawing of randomly displaced supercells: 2 s on 4 vCPUs (AMD EPYC).", "r²SCAN single point, 30 runs: from 18 s (108 atoms, 2 k-points) to 83 s (144 atoms, 4 k-points) on 16 vCPUs, summing to 18 min.", "r²SCAN DFPT permittivity and Born charges with their ground state (36 atoms, 16 k-points, further k-points of its own for the field's response): 42 s on 16 vCPUs (AMD EPYC).", "phono3py and FourPhonon, phonon Boltzmann transport with three-phonon scattering and randomly sampled four-phonon processes, after a fit of force constants to given forces (36 atoms, 125 three-phonon q-points): 3.6 min on 16 vCPUs (AMD EPYC).", "Together these used 6.1 vCPU-hours."]}}